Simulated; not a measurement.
{"formula": "Ga2VBr2Cl6", "space_group": "P-3", "property": "refractive index and optical absorption", "method": {"name": "r²SCAN+U+rVV10 by independent particles, moved to HSE06's gap, without excitons, local fields, phonons or spin–orbit coupling", "program": "dft", "known_error": "We have no test on magnets, and in our tests on 54 other crystals with direct gaps over 1.2 eV, it missed the refractive index measured below the gap by 3% on average."}, "notes": ["In a magnet one shift for all transitions is crude, and those within an ion's own shell, which colour many such crystals, are missing. Local fields would lower the index and the absorption most for light polarised perpendicular to its layers. In our tests on four layered semiconductors, that index less the one within the layers was 0.2 to 0.6 too high, so a large birefringence may be half the real one, and a small one many times too small or of the wrong sign.", "The onsets share the error of HSE06's gap. In our tests on 44 magnetic insulators of 3d metals, HSE06 missed the measured gap, mostly an edge of absorption, by 0.7 eV on average, and was usually too wide.", "The remaining notes are on the crystal's structure and ground state.", "In our tests on five chlorides and bromides, the gap in r²SCAN with a U was up to 1.5 eV too narrow.", "r²SCAN+U+rVV10 can choose the wrong magnetic order, or give one to a crystal that really has none."], "caution": "Some of these results are doubtful; see the notes after them.", "values": {"refractive_index_at_long_wavelengths": 1.7, "electronic_permittivity": 2.89, "refractive_index_at_589_nm": 1.73, "refractive_index_at_589_nm_by_polarisation": {"across c": 1.71, "along c": 1.76}, "birefringence_at_long_wavelengths": 0.048, "birefringence_at_589_nm": 0.053, "abbe_number": 33, "onset_of_direct_absorption_at_1_per_μm_eV": 4.3, "onset_above_band_gap_eV": 0.16, "onset_of_direct_absorption_at_10_per_μm_eV": 6.27, "direct_absorption_at_589_nm_per_μm": 0, "efficiency_of_an_ideal_solar_cell_0.5_μm_thick_by_direct_absorption_percent": 0.0}, "structure": {"cell": {"a": 6.122, "c": 10.609}, "sites": [["Ga", "2d", "1/3", "2/3", 0.2138], ["V", "1a", 0, 0, 0], ["Br", "2d", "1/3", "2/3", 0.4258], ["Cl", "6g", -0.0066, 0.3275, 0.138]], "relaxed_in": "r²SCAN+U+rVV10 (U = 1 eV on V)", "starting_structure": "a calculated one from the Alexandria database"}, "ground_state": {"method": "r²SCAN+U+rVV10", "program": "dft", "energy_above_hull_meV_per_atom": 41, "magnetic_order": "antiferromagnetic"}, "notes_on_the_results": {"notes": ["Every transition is moved up by 0.98 eV, which makes the least direct gap 4.14 eV, as in HSE06. That is also its band gap, to within 0.02 eV.", "The transition across r²SCAN+U+rVV10's least direct gap is forbidden or nearly so: its Kane energy 2|p|²/m is under 0.01 eV. The first transition at that point whose mean Kane energy is 1 eV or more lies 2.58 eV higher.", "The polarisations' onsets lie close together: their spread, from where one reaches 1 per μm to where all do, is 0.04 eV.", "Up to 11 eV, the mean ε₂, smoothed by 0.1 eV, has peaks of 0.59 at 4.8 eV, 2.5 at 6.8 eV, 3.2 at 8.1 eV and 3.8 at 10.3 eV.", "The order of its spins splits polarisations that the given structure makes alike, so the spread of the onsets is unsure, and the birefringence may owe something to that order."]}, "run_times": {"this_property": ["HSE06 single point with band energies (22 atoms, 8 k-points, bands at 5 k-points, spin-polarised): 81 s on 32 vCPUs (Intel Xeon).", "r²SCAN+U+rVV10 single point with independent-particle optics (22 atoms, 72 k-points, 225 bands, k·p interpolation between the k-points, spin-polarised): 3.4 min on 16 vCPUs (Intel Xeon).", "r²SCAN+U+rVV10 single point with independent-particle optics (22 atoms, 72 k-points, 1 k-point for the optics, 60 empty bands, spin-polarised): 2.1 min on 16 vCPUs (Intel Xeon).", "Together these used 2.2 vCPU-hours."]}}